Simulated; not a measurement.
{"molecule": "IrCl4", "what": "The cross section and rate for the ionisation of iridium tetrachloride by electrons, with its polarisability, in the gas", "formula": "Cl4Ir", "about": "Each species is calculated as one molecule in vacuum, in its lowest form found. Molecules are chosen to fill series, and some have never been made.", "series": ["The ions of MCl4, in the gas", "The ions of IrCl3X, in the gas", "The ions of IrX4, in the gas", "The ions of IrH₄₋ₙClₙ, in the gas", "The ions of IrF₄₋ₙClₙ, in the gas", "The ions of IrClₙ, in the gas", "The ions of IrCl₄₋ₙBrₙ, in the gas"], "method": {"structure": "The lowest form found of the neutral, a quartet, from starts that the learned potential OrbMol-v2 proposed. It was relaxed in ωB97X-D3(BJ), in PySCF.", "cross_section": "The binary-encounter-Bethe (BEB) model of Kim and Rudd (Phys. Rev. A 50, 3954), a formula with no fitted constant, on the binding and kinetic energies of Hartree–Fock orbitals from PySCF 2.15.1. Those are in def2-TZVP. The level with the largest share (70%) of the orbital that ωB97X-D3(BJ)'s ion lacks is moved to ωB97M-V's vertical ionisation energy, as is any that lies above that, and the others keep Hartree–Fock's energies, which are often too deep. The rates depend strongly on those levels, so they're rougher than the peak. It's the total over all the ions that a collision gives, but leaves out excitation followed by autoionisation. Orbitals of like energies are listed together. Atoms beyond Ne have that basis uncontracted, and SBKJC core potentials, after Huo and Kim (Chem. Phys. Lett. 319, 576). Ionisation from those cores is left out.", "on_G₀W₀'s_levels": "The same sum, on ωB97X-D3(BJ)'s orbitals in that basis, with their binding energies from PySCF's G₀W₀ (density-fitted, by analytic continuation), and with no level moved. Each estimates a band of the photoelectron spectrum, without spin–orbit coupling, though beyond about 20 eV a real band often breaks up into satellites. Levels that DFT puts deeper than 40 eV only keep DFT's energies, and are marked so. A level's make-up is Löwdin's, in the free atoms' orbitals. Each spin has levels of its own, which only roughly stand for the ion's multiplets.", "dipole_and_polarisability": "ωB97M-V without its VV10 term, in PySCF, with all electrons in x2c-TZVPPall and diffuse functions. The polarisability is the electronic part alone, from the dipole in small static fields."}, "checks_against_measurements": ["On 1 measured peak cross section of a transition metal's compound, BEB on Hartree–Fock's levels is off by 0.30 Å² (2.0%), but that is too few to judge. BEB on G₀W₀'s levels is off by 9.7%.", "The rates, and the cross sections away from the peak, aren't checked.", "On 23 measured first photoelectron bands of transition metals' compounds (mostly closed shells), G₀W₀ is off by a mean of 0.25 eV (2.6%) and at most 0.7 eV, which passes the limit of 5% that was set beforehand. Their deeper levels aren't checked.", "On 16 measured polarisabilities (of hydrides, halides, three metallocenes and OsO4), ωB97M-V is off by a mean of 0.31 Å³ (3.6%), which passes the limit of 6% that was set beforehand, as do its trends. It had no case like this one, so this counts as unchecked."], "vertical_ionisation_energy_eV": {"ωB97M-V": 11.04, "PBE0-D3(BJ)": 10.59, "r²SCAN-D4": 10.33, "B2GP-PLYP-D3(BJ)": 10.82, "CCSD(T)": 10.84}, "Hartree–Fock_orbitals_[binding_eV,kinetic_eV,electrons]": [[11.8, 26.8, 1, "moved to the ionisation energy"], [12.3, 23.9, 1], [12.6, 25.9, 3], [12.9, 26.6, 2], [12.9, 32.5, 2], [13.4, 34.8, 1], [13.5, 24.5, 1], [13.6, 20.8, 1], [14.0, 25.2, 2], [14.0, 45.6, 1], [14.5, 21.8, 1], [14.7, 24.4, 4], [15.2, 40.7, 1], [15.9, 23.2, 1], [17.6, 33.9, 2], [18.8, 40.9, 2], [19.3, 57.2, 2], [20.6, 53.5, 1], [30.0, 16.1, 5], [30.5, 17.5, 1], [31.1, 14.6, 2], [69.5, 61.3, 3], [75.3, 60.6, 3], [118.1, 46.5, 1], [122.4, 45.8, 1]], "BEB_cross_section_Å²": {"12 eV": 0.055, "15 eV": 1.28, "20 eV": 4.97, "30 eV": 10.2, "50 eV": 14.7, "70 eV": 15.7, "100 eV": 15.3, "200 eV": 12.2, "500 eV": 7.16, "1000 eV": 4.34}, "its_peak": {"eV": 75, "Å²": 15.7}, "BEB_rate_coefficient_for_Maxwellian_electrons_m³_per_s": {"kT = 2 eV": {"value": 1.8e-16, "with_the_methods'_highest_and_lowest_ionisation_energies": [1.8e-16, 1.9e-16]}, "kT = 3 eV": {"value": 2e-15, "with_the_methods'_highest_and_lowest_ionisation_energies": [2e-15, 2.1e-15]}, "kT = 5 eV": {"value": 1.7e-14, "with_the_methods'_highest_and_lowest_ionisation_energies": [1.7e-14, 1.7e-14]}, "kT = 10 eV": {"value": 9.9e-14, "with_the_methods'_highest_and_lowest_ionisation_energies": [9.9e-14, 1e-13]}}, "on_G₀W₀'s_levels": {"G₀W₀_levels_[binding_eV,kinetic_eV,electrons,make-up]": [[10.9, 27.1, 1, "100% Cl 3p"], [11.0, 49.3, 1, "73% Ir 5d"], [11.1, 41.3, 3, "72% Cl 3p, 28% Ir 5d"], [11.3, 24.4, 1, "99% Cl 3p"], [11.6, 26.2, 3, "99% Cl 3p"], [12.0, 49.0, 1, "69% Ir 5d"], [12.1, 26.4, 2, "99% Cl 3p"], [12.3, 25.1, 1, "99% Cl 3p"], [12.4, 21.1, 1, "97% Cl 3p"], [13.1, 29.9, 2, "64% Cl 3p, 35% Ir 5d"], [13.2, 21.9, 1, "99% Cl 3p"], [13.5, 24.7, 4, "97% Cl 3p"], [14.6, 27.7, 1, "63% Cl 3p, 36% Ir 5d"], [14.7, 46.3, 2, "73% Ir 5d, 27% Cl 3p"], [15.6, 28.8, 1, "65% Cl 3p"], [15.6, 35.9, 1, "52% Cl 3p, 39% Ir 5d"], [16.0, 30.9, 1, "61% Cl 3p, 22% Ir 5d"], [16.0, 42.4, 1, "69% Ir 5d, 30% Cl 3p"], [16.2, 38.1, 1, "47% Cl 3p, 43% Ir 5d"], [25.2, 16.3, 5, "96% Cl 3s"], [25.6, 17.5, 1, "86% Cl 3s"], [26.1, 14.6, 2, "78% Cl 3s"], [62.7, 61.2, 3, "99% Ir 5p", "DFT's"], [64.8, 61.0, 3, "99% Ir 5p", "DFT's"], [107.1, 47.0, 2, "99% Ir 5s", "DFT's"]], "BEB_cross_section_Å²": {"12 eV": 0.331, "15 eV": 2.77, "20 eV": 7.53, "30 eV": 13.7, "50 eV": 18.5, "70 eV": 19.3, "100 eV": 18.5, "200 eV": 14.5, "500 eV": 8.38, "1000 eV": 5.05}, "its_peak": {"eV": 70, "Å²": 19.3}, "BEB_rate_coefficient_for_Maxwellian_electrons_m³_per_s": {"kT = 2 eV": 3.7e-16, "kT = 3 eV": 3.6e-15, "kT = 5 eV": 2.6e-14, "kT = 10 eV": 1.4e-13}, "agreement": "Its first level, at 10.85 eV, is 2% below ωB97M-V's vertical ionisation energy without its spin–orbit shift. Its peak is 23% above that on Hartree–Fock's levels, and its rate at kT = 3 eV is 78% above theirs."}, "in_ωB97M-V": {"dipole_moment_D": 0.0, "mean_polarisability_Å³": 16.8}, "atoms_in_ωB97X-D3(BJ)_Å": "Ir 0.000 0.000 0.000; Cl -1.667 1.049 -1.012; Cl -0.227 1.333 1.754; Cl 1.679 -1.036 1.005; Cl 0.216 -1.343 -1.747", "run_times": ["ωB97X-D3(BJ) relaxations of a neutral species, with its vibrations, and its single points in four functionals and with spin–orbit coupling, and its ions at that structure, its Hartree–Fock orbitals and its dipole in small fields, in PySCF (5 atoms): 1,040 s on 8 vCPUs (AMD EPYC).", "ωB97X-D3(BJ) single points of a neutral and its cation, with the neutral's Hartree–Fock orbitals and G0W0 levels, in PySCF (5 atoms): 92 s on 4 vCPUs (AMD EPYC)."]}